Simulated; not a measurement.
{"formula": "TlIn4Br5", "space_group": "Immm", "property": "band gap", "method": {"name": "HSE06, without phonons or spin–orbit coupling, but for the values that name the coupling", "program": "dft", "known_error": "In our tests on 31 oxides and halides of Zn, Cd, Ga, In, Ge, Sn or Sb, HSE06's gap was nearly always narrower than the measured one, by 0.55 eV on average."}, "notes": ["The change that spin–orbit coupling makes to the gap is from HSE06 made self-consistent with it.", "In our tests on five halides of Tl or Pb, HSE06's gap with the coupling was 0.4 to 1.0 eV narrower than the measured one.", "Coordinates of k are in the reciprocal axes of the conventional cell."], "values": {"band_gap_eV": 1.72, "gap_type": "direct", "valence_top_at": "zone-boundary point k = (0.5, 0.5, 0)", "conduction_bottom_at": "zone-boundary point k = (0.5, 0.5, 0)", "least_direct_gap_eV": 1.72, "band_gap_with_spin_orbit_eV": 1.65, "least_direct_gap_with_spin_orbit_eV": 1.65}, "structure": {"cell": {"a": 4.644, "b": 6.562, "c": 23.172}, "sites": [["Tl", "2a", 0, 0, 0], ["In", "4i", 0, 0, 0.2008], ["In", "4i", 0, 0, 0.4002], ["Br", "2d", 0.5, 0, 0.5], ["Br", "4j", 0.5, 0, 0.1013], ["Br", "4j", 0.5, 0, 0.3006]], "relaxed_in": "r²SCAN+rVV10", "starting_structure": "a calculated one from the Alexandria database"}, "ground_state": {"method": "r²SCAN+rVV10", "program": "dft", "energy_above_hull_meV_per_atom": 68, "band_gap_eV": 1.32, "band_gap_with_spin_orbit_eV": 1.25, "magnetic_order": "none"}, "notes_on_the_results": {"notes": ["The conduction bands are as low at the zone-boundary point k = (0, 0.5, 0.5), to within 0.01 eV."]}, "run_times": {"this_property": ["HSE06 single point with band energies, 2 runs (10 atoms): 14 s (15 k-points, bands at 2 k-points) and 52 s (48 k-points, bands at 4 k-points) on 16 vCPUs (Intel Xeon).", "HSE06+SOC single point with band energies (10 atoms, 15 k-points, bands at 2 k-points): 1.9 min on 16 vCPUs (Intel Xeon).", "Together these used 47 vCPU-minutes."]}}